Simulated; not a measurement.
{"material": "amorphous SiO₂/largely crystalline HfO₂ with an oxide layer of 75% B and 25% Hg", "family": "dipole layers between amorphous silica and largely crystalline hafnia", "design": {"dopant": "Hg", "codopant": "B", "share": 75}, "added_cations_1e14_per_cm2": {"B": 5.44, "Hg": 1.81}, "method": "Learned potentials made this structure. NEP89 quenched the two films, and PET-MAD relaxed them, and then, with every mass set to 25 u, melted the middle of the stack at 5000 K, held it at 3200 K for 4.5 ps, cooled it to 1400 K in 9 ps and then to 100 K, and relaxed it. r²SCAN at 500 eV (PAW, Γ point, dipole correction) then relaxed it for up to 12 steps, towards 0.12 eV/Å. Atoms tagged 0 stayed where the potentials put them, and those tagged 2 moved as one body. The undoped stacks' and crystalline oxides' values were calculated beforehand in the DFT code, with the same PAW files. A threshold shift is the vacuum step of a blank, which is the same stack with a layer of HfO₂, less this stack's.", "check_against_measurements": "This method missed its check: for six elements, differences between mean shifts were 0.32 V off, where 0.25 was allowed and predicting no change gives 0.44. That supports a large change's direction, and not its size. The other quantities are unchecked. No measured shift was compared for B. No measured shift was compared for Hg.", "limits": "There is no silicon channel, gate metal or fixed charge, and the layer was put at the interface by hand. The potentials have no explicit long-range electrostatics. PET-MAD's energies favour large dipoles more than r²SCAN's do, so it probably exaggerates differences between layers. The slab's free faces can set its gap. The melt's height is fixed by an assumed volume for each oxide, which the added thickness mostly repeats.", "note": "This is one small glass. Its step scatters from glass to glass by 0.6 to 1.2 V, depending on the layer, so only the mean of many is a prediction. A state's shares are as the DFT code divides it among the atoms, and another division would give other shares.", "zero_of_the_shifts": "The blank only adds HfO₂ to HfO₂, which should shift nothing, yet its vacuum step lies 0.26 ± 0.05 V from that of the stack with no layer, for an unknown cause. So the zero of these shifts is unsure by about that much, and those from the blank were mostly more negative than the measured ones.", "threshold_shift_of_all_cells_V": {"mean": -0.563, "standard_error": 0.1, "cells": 96, "mean_from_the_stack_with_no_layer": -0.303}, "r2SCAN": {"vacuum_step_hafnia_less_silica_eV": -1.568, "slab_gap_eV": 3.736, "highest_filled_state_shares": {"O": 0.95, "Si": 0.0, "Hf": 0.05, "B": 0.0, "Hg": 0.0}, "lowest_empty_state_shares": {"O": 0.5, "Si": 0.0, "Hf": 0.12, "B": 0.04, "Hg": 0.34}, "threshold_shift_V": 0.542, "largest_force_left_eV_per_angstrom": 0.405, "dopants": {"B": {"effective_coordination_number": 2.98, "oxygen_bond_angstrom": 1.368, "share_of_its_oxygens_on_Si": 0.12, "share_of_its_oxygens_on_Hf": 0.62}, "Hg": {"effective_coordination_number": 2.01, "oxygen_bond_angstrom": 2.017, "share_of_its_oxygens_on_Si": 0.0, "share_of_its_oxygens_on_Hf": 0.5}}, "Si_O_Si_bridges": 47, "oxygens_on_one_Si": 2, "O_O_bonds": 0}, "structure_from_the_learned_potentials": {"cell_angstrom": [10.5, 10.5, 29.0], "elements": "O Si O Si O O O O O O Si O Si O O O O Si O Si O O O Si O O Si O O O O Si Si Si O O Si O Si O O O O O O O Si Si Si O Si O Si Si O Si O O O O Si O Si Si O O O O O O Si O O Hf O O O O O O O Hf O O Hf O O Hf Hf Hf Hf O O O O O Hf O O O O O Hf O Hf Hf Hf O Hf O Hf Hf O O O Hf O Hf Hf O O O O Hf O O O O O O Hf O O Hf O O Hf O O Hf Hf O O O O O O B B O O O B O Hg O O B O B O Hg B", "tags": "1000110001011011010110111001100111110001110011100010011110000100000001001121121222111222111222112121122121211221121121122122122221122211211222111111111111111111111", "positions_angstrom": [[1.152, 3.06, 10.39], [8.499, 0.38, 6.546], [6.005, 5.307, 8.138], [9.253, 5.872, 7.08], [7.062, 1.861, 12.219], [6.93, 3.696, 10.11], [2.183, 1.842, 8.326], [8.112, 10.235, 7.989], [0.698, 2.908, 6.406], [6.28, 8.943, 9.344], [9.8, 2.844, 7.253], [9.56, 5.406, 10.576], [0.983, 1.83, 9.375], [5.594, 0.103, 7.519], [2.969, 3.139, 12.198], [9.118, 0.376, 11.534], [1.512, 9.627, 7.995], [6.656, 8.347, 10.796], [10.091, 1.973, 8.59], [9.393, 6.906, 9.976], [4.372, 3.876, 9.908], [7.318, 10.379, 5.534], [6.897, 0.898, 9.921], [4.098, 4.084, 11.503], [6.855, 9.615, 11.821], [7.854, 5.862, 6.248], [1.434, 7.113, 6.231], [0.836, 9.417, 12.155], [2.658, 8.525, 9.965], [1.994, 0.681, 5.966], [9.397, 4.352, 7.619], [1.593, 8.319, 11.2], [0.226, 0.332, 11.676], [1.361, 2.981, 11.997], [6.825, 10.074, 15.387], [5.367, 7.469, 11.204], [5.011, 2.874, 6.331], [5.503, 6.865, 6.03], [4.252, 7.87, 6.038], [8.077, 7.569, 10.674], [2.75, 7.844, 12.265], [0.902, 0.469, 10.212], [9.069, 6.907, 8.344], [4.816, 9.271, 5.322], [0.309, 7.608, 10.451], [3.564, 5.586, 11.632], [6.959, 3.419, 11.736], [2.5, 8.381, 8.387], [2.096, 2.129, 6.722], [8.59, 2.023, 6.523], [4.135, 6.994, 12.144], [5.71, 4.23, 5.75], [5.738, 3.947, 9.014], [9.607, 4.974, 12.144], [8.25, 4.125, 12.39], [7.506, 0.546, 11.405], [0.429, 4.147, 12.579], [1.685, 7.072, 7.851], [0.053, 6.23, 6.113], [9.991, 10.393, 6.24], [1.025, 9.971, 6.465], [5.517, 3.934, 12.292], [6.66, 10.376, 8.701], [6.28, 5.552, 6.537], [3.852, 8.416, 7.505], [5.303, 1.534, 5.449], [3.381, 3.003, 6.296], [5.571, 2.79, 7.875], [1.128, 8.597, 5.636], [0.797, 1.561, 12.567], [5.718, 0.02, 5.896], [2.946, 6.941, 5.546], [4.755, 6.907, 13.621], [9.624, 1.49, 19.503], [6.332, 9.228, 21.858], [1.203, 6.589, 14.209], [0.962, 0.166, 20.06], [6.329, 3.981, 21.859], [8.826, 9.286, 16.333], [8.082, 3.655, 23.67], [8.082, 8.907, 23.671], [4.58, 5.096, 22.153], [4.049, 8.457, 16.456], [9.898, 8.211, 19.057], [1.276, 1.957, 16.934], [9.83, 9.23, 21.854], [1.088, 1.213, 23.618], [8.08, 10.344, 22.144], [3.087, 6.577, 19.528], [4.174, 9.483, 18.236], [6.423, 1.337, 16.16], [9.834, 1.255, 21.663], [4.582, 1.213, 23.617], [2.828, 3.982, 21.86], [2.604, 0.359, 17.956], [3.505, 5.739, 17.727], [4.582, 10.343, 22.145], [9.645, 6.288, 13.076], [1.079, 3.653, 23.678], [9.686, 7.857, 14.727], [6.872, 7.97, 16.539], [6.331, 6.506, 21.668], [2.83, 7.759, 23.249], [7.938, 2.685, 19.889], [2.83, 2.506, 23.245], [4.568, 4.055, 18.282], [9.831, 2.509, 23.246], [4.36, 5.081, 20.032], [2.722, 1.479, 19.665], [1.076, 8.906, 23.672], [1.081, 5.094, 22.152], [9.871, 6.344, 19.446], [6.997, 6.158, 14.076], [2.833, 1.259, 21.657], [1.196, 5.677, 19.841], [0.757, 9.4, 18.346], [4.576, 3.653, 23.673], [7.815, 4.153, 18.476], [5.287, 6.886, 17.08], [9.834, 3.978, 21.859], [8.074, 1.216, 23.615], [2.401, 8.394, 18.87], [1.087, 6.466, 23.621], [1.08, 10.346, 22.144], [8.099, 0.204, 19.855], [2.835, 6.509, 21.665], [2.829, 9.234, 21.863], [9.83, 6.505, 21.668], [8.083, 6.465, 23.623], [8.262, 5.3, 20.037], [6.298, 1.333, 19.539], [6.329, 1.256, 21.659], [4.582, 8.903, 23.671], [6.332, 7.757, 23.25], [3.28, 2.962, 17.008], [10.414, 2.753, 15.75], [9.831, 7.761, 23.247], [1.249, 2.598, 18.951], [6.199, 5.262, 17.981], [6.329, 2.508, 23.243], [8.083, 5.095, 22.15], [4.581, 6.463, 23.627], [5.81, 0.231, 17.817], [4.503, 0.015, 20.018], [0.632, 8.802, 16.404], [8.037, 2.401, 15.671], [6.297, 2.728, 17.879], [7.481, 9.089, 16.04], [9.2, 2.625, 16.32], [4.825, 2.078, 15.362], [9.15, 5.544, 17.612], [10.394, 0.644, 17.748], [10.431, 6.928, 14.007], [2.48, 1.52, 15.397], [8.2, 5.841, 15.708], [4.844, 7.732, 18.946], [9.147, 2.77, 17.731], [9.918, 8.66, 15.815], [5.154, 5.66, 15.518], [5.675, 6.188, 14.375], [4.451, 2.51, 19.608], [2.57, 7.614, 15.278], [3.564, 2.182, 15.843]]}, "structure_after_r2SCAN": {"cell_angstrom": [10.5, 10.5, 29.0], "elements": "O Si O Si O O O O O O Si O Si O O O O Si O Si O O O Si O O Si O O O O Si Si Si O O Si O Si O O O O O O O Si Si Si O Si O Si Si O Si O O O O Si O Si Si O O O O O O Si O O Hf O O O O O O O Hf O O Hf O O Hf Hf Hf Hf O O O O O Hf O O O O O Hf O Hf Hf Hf O Hf O Hf Hf O O O Hf O Hf Hf O O O O Hf O O O O O O Hf O O Hf O O Hf O O Hf Hf O O O O O O B B O O O B O Hg O O B O B O Hg B", "tags": "1000110001011011010110111001100111110001110011100010011110000100000001001121121222111222111222112121122121211221121121122122122221122211211222111111111111111111111", "positions_angstrom": [[1.071, 3.17, 10.37], [8.499, 0.38, 6.546], [6.005, 5.307, 8.138], [9.253, 5.872, 7.08], [7.009, 1.92, 12.2], [6.913, 3.732, 10.122], [2.183, 1.842, 8.326], [8.112, 10.235, 7.989], [0.698, 2.908, 6.406], [6.197, 9.007, 9.441], [9.8, 2.844, 7.253], [9.482, 5.508, 10.658], [0.987, 1.902, 9.379], [5.594, 0.103, 7.519], [2.876, 3.358, 12.18], [9.152, 0.554, 11.503], [1.512, 9.627, 7.995], [6.624, 8.455, 10.904], [10.091, 1.973, 8.59], [9.335, 6.976, 9.987], [4.354, 3.876, 9.881], [7.318, 10.379, 5.534], [6.93, 0.941, 9.883], [4.06, 4.198, 11.45], [6.945, 9.731, 11.871], [7.854, 5.862, 6.248], [1.434, 7.113, 6.231], [0.808, 9.522, 12.157], [2.617, 8.53, 9.975], [1.994, 0.681, 5.966], [9.397, 4.352, 7.619], [1.534, 8.387, 11.213], [0.251, 0.456, 11.69], [1.277, 3.15, 11.981], [6.029, 10.009, 16.378], [5.369, 7.677, 11.557], [5.011, 2.874, 6.331], [5.503, 6.865, 6.03], [4.252, 7.87, 6.038], [8.008, 7.632, 10.67], [2.639, 7.876, 12.298], [0.974, 0.566, 10.25], [9.069, 6.907, 8.344], [4.816, 9.271, 5.322], [0.232, 7.703, 10.468], [3.637, 5.737, 11.458], [6.886, 3.474, 11.747], [2.5, 8.381, 8.387], [2.096, 2.129, 6.722], [8.59, 2.023, 6.523], [4.043, 7.061, 12.272], [5.71, 4.23, 5.75], [5.738, 3.947, 9.014], [9.463, 5.093, 12.228], [8.141, 4.194, 12.436], [7.54, 0.652, 11.374], [0.329, 4.296, 12.607], [1.685, 7.072, 7.851], [0.053, 6.23, 6.113], [9.991, 10.393, 6.24], [1.025, 9.971, 6.465], [5.442, 3.989, 12.282], [6.66, 10.376, 8.701], [6.28, 5.552, 6.537], [3.852, 8.416, 7.505], [5.303, 1.534, 5.449], [3.381, 3.003, 6.296], [5.571, 2.79, 7.875], [1.128, 8.597, 5.636], [0.8, 1.705, 12.576], [5.718, 0.02, 5.896], [2.946, 6.941, 5.546], [4.37, 6.765, 13.81], [8.368, 1.331, 20.242], [5.064, 9.19, 22.614], [0.784, 7.033, 14.229], [-0.302, 0.125, 20.78], [5.062, 3.943, 22.615], [7.957, 8.76, 16.862], [6.814, 3.617, 24.426], [6.814, 8.869, 24.427], [3.312, 5.058, 22.909], [3.05, 8.498, 17.177], [8.728, 8.164, 19.733], [0.143, 1.871, 17.637], [8.563, 9.191, 22.61], [-0.18, 1.175, 24.374], [6.812, 10.306, 22.901], [1.863, 6.486, 20.219], [3.015, 9.39, 19.015], [5.301, 1.224, 16.986], [8.566, 1.217, 22.42], [3.314, 1.175, 24.373], [1.56, 3.944, 22.616], [1.416, 0.254, 18.674], [2.332, 5.674, 18.399], [3.314, 10.305, 22.902], [9.299, 6.349, 13.224], [-0.189, 3.615, 24.434], [9.085, 7.556, 15.205], [5.869, 7.875, 17.471], [5.063, 6.468, 22.424], [1.562, 7.721, 24.005], [6.7, 2.607, 20.672], [1.562, 2.468, 24.001], [3.337, 3.977, 18.99], [8.563, 2.471, 24.002], [3.111, 5.004, 20.757], [1.498, 1.361, 20.405], [-0.192, 8.868, 24.428], [-0.187, 5.056, 22.908], [8.635, 6.324, 20.237], [6.379, 5.999, 14.787], [1.565, 1.221, 22.413], [-0.05, 5.634, 20.588], [-0.386, 9.294, 18.974], [3.309, 3.615, 24.429], [6.614, 4.071, 19.254], [4.209, 6.83, 17.764], [8.566, 3.94, 22.615], [6.806, 1.178, 24.371], [1.241, 8.355, 19.677], [-0.181, 6.428, 24.377], [-0.188, 10.307, 22.9], [6.852, 0.113, 20.599], [1.568, 6.471, 22.421], [1.561, 9.196, 22.619], [8.562, 6.467, 22.424], [6.815, 6.427, 24.379], [6.997, 5.266, 20.789], [5.04, 1.296, 20.308], [5.061, 1.218, 22.415], [3.314, 8.865, 24.427], [5.064, 7.719, 24.006], [2.182, 2.86, 17.615], [9.238, 2.776, 16.578], [8.563, 7.723, 24.003], [0.192, 2.573, 19.583], [4.989, 5.13, 18.625], [5.061, 2.47, 23.999], [6.815, 5.057, 22.906], [3.313, 6.424, 24.383], [4.641, 0.146, 18.626], [3.259, -0.044, 20.783], [-0.242, 8.551, 17.085], [6.854, 2.398, 16.493], [5.094, 2.638, 18.638], [6.588, 8.879, 16.877], [8.025, 2.588, 17.134], [3.699, 1.785, 16.061], [8.033, 5.409, 18.439], [9.223, 0.539, 18.424], [9.934, 6.998, 14.246], [1.316, 1.372, 16.085], [7.317, 5.715, 16.52], [3.668, 7.628, 19.652], [7.944, 2.643, 18.554], [9.133, 8.304, 16.353], [4.286, 5.968, 15.989], [5.033, 6.213, 14.868], [3.209, 2.436, 20.325], [1.863, 7.894, 15.64], [2.434, 1.996, 16.511]]}, "run_times": ["melt and quench of 2 cells with the learned potential PET-MAD, 64 runs (163 atoms): 2,008 to 6,392 s each on 4 vCPUs (AMD EPYC, Intel Xeon).", "r²SCAN relaxation, 120 runs (163 atoms): 135 to 1,587 s each on 16 vCPUs (AMD EPYC, Intel Xeon).", "HSE06 single point, 3 runs (163 atoms): 745 to 1,022 s each on 16 vCPUs (Intel Xeon)."]}